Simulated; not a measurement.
{"formula": "SrVMoO6", "space_group": "P1", "property": "relaxed structure and formation energy", "method": {"name": "r²SCAN+U (U = 1 eV on V and 2.7 eV on Mo)", "program": "dft", "known_error": "On oxides and halides with a U in our tests, it missed measured formation enthalpies by 0.03 eV per atom and volumes by 1% on average. Its competing phases and elements may have used any of our builds. Put on one zero, their energies agreed within 0.13 meV per atom in nine of ten, but about one magnetic run in fifty ended in another state."}, "notes": ["A learned potential took the relaxation's first steps, and DFT finished it. No distortion of lower symmetry was looked for, except any that an order of spins or orbitals brings, so the crystal may be unstable against one.", "The hull is built from a list of measured and predicted phases of these elements, in the same method. Most of those were relaxed by a learned potential and then loosely by DFT, which in a few left the potential's cell as it was.", "The energies of the metals with a U, and of O₂, F₂ and Cl₂, each have a shift that is fitted to measured formation enthalpies.", "A label such as O1 counts that element's sites, in the structure's order.", "The formation energy is relative to fcc Sr (ferromagnetic in r²SCAN, unlike the real metal; the moments lower that metal by about 8 meV per Sr atom), V's fitted energy, Mo's fitted energy and O₂'s fitted energy.", "Our list of phases has no other structure of this formula, so none was compared.", "In our tests on six oxides and oxyhalides of Ti or V with one d electron, the gap in r²SCAN with a U was 0.1 to 0.7 eV too narrow in three, but about 0.8 too wide in the three whose measured gaps are only 0.1 to 0.2 eV.", "r²SCAN+U can choose the wrong magnetic order, or give one to a crystal that really has none.", "A U can give moments to a compound with one d electron that really has none, as it does the metal SrVO₃, and VO₂, whose ions really pair."], "caution": "Some of these results are doubtful; see the notes after them.", "values": {"formation_energy_eV_per_atom": -2.513, "energy_above_hull_meV_per_atom": 94, "band_gap_eV": 1.18, "gap_is_direct": false, "least_direct_gap_eV": 1.23, "density_g_per_cm3": 4.49, "volume_Å3_per_atom": 13.57, "magnetic_order": "ferromagnetic", "kind_of_order_is_decided_in_this_method": false, "net_moment_μB_per_formula_unit": 1.0, "dimensions_of_bonding": 3, "is_polar": true, "nearest_neighbours_Å": {"V–O": 1.73, "Mo–O": 1.82, "Sr–O": 2.49}, "neighbours": {"Sr": "6 O at 2.49 to 2.57 Å [SrO₆ octahedron, angles 78 to 100°; 3 more O at 3.44 to 3.52 Å]", "V": "6 O at 1.73 to 2.10 Å [VO₆ octahedron, uneven bonds, angles 76 to 102°]", "Mo": "6 O at 1.82 to 2.16 Å [MoO₆ octahedron, uneven bonds, angles 75 to 102°]", "O1, O3, O4 and O5": "1 Mo at 1.82 to 1.95 Å, 1 V at 1.91 to 2.10 Å (Mo–O–V 99 to 102°) and 1 Sr at 2.50 to 2.57 Å", "O2 and O6": "1 V at 1.73 to 1.86 Å, 1 Mo at 2.00 to 2.16 Å (V–O–Mo 99 to 103°) and 1 Sr at 2.49 to 2.54 Å"}, "shortest_distances_of_other_pairs_Å": {"V–Mo": 2.94, "Sr–V": 3.72, "Sr–Mo": 3.83}, "lowest_mixture_of_other_formulas": [{"formula": "SrMoO4", "space_group": "I4_1/a", "share_of_atoms": 0.667, "formation_energy_eV_per_atom": -2.678, "structure_is_from": "the Materials Project"}, {"formula": "VO2", "space_group": "P2_1/c", "share_of_atoms": 0.333, "formation_energy_eV_per_atom": -2.465, "structure_is_from": "our own calculations"}], "energy_above_that_mixture_meV_per_atom": 94}, "structure": {"cell": {"a": 5.067, "b": 5.121, "c": 5.338, "alpha": 90.75, "beta": 91.43, "gamma": 118.07}, "sites": [["Sr", "1a", 0, 0, 0], ["V", "1a", 0.3291, 0.6701, 0.4457], ["Mo", "1a", 0.6563, 0.317, 0.5235], ["O", "1a", 0.0035, 0.3673, 0.678], ["O", "1a", 0.0034, 0.6081, 0.284], ["O", "1a", 0.3802, 0.0017, 0.6888], ["O", "1a", 0.4078, 0.3837, 0.2757], ["O", "1a", 0.6221, 0.6167, 0.6872], ["O", "1a", 0.6173, -0.0036, 0.2845]], "relaxed_in": "r²SCAN+U (U = 1 eV on V and 2.7 eV on Mo)", "before_relaxation": {"source": "a calculated one from the Alexandria database", "space_group": "P1", "cell": {"a": 5.151, "b": 5.209, "c": 5.402, "alpha": 90.26, "beta": 91.18, "gamma": 118.62}, "sites": [["Sr", "1a", 0, 0, 0], ["V", "1a", 0.3321, 0.672, 0.4638], ["Mo", "1a", 0.6607, 0.3233, 0.5158], ["O", "1a", 0.0027, 0.373, 0.6887], ["O", "1a", 0.0047, 0.6148, 0.2903], ["O", "1a", 0.3825, 0.0044, 0.6934], ["O", "1a", 0.3989, 0.3819, 0.2818], ["O", "1a", 0.621, 0.619, 0.6915], ["O", "1a", 0.623, 0.0014, 0.2901]]}}, "notes_on_the_results": {"notes": ["Through its 6 O, Sr shares corners with 6 V and 6 Mo. Through its 6 O, V shares edges with 3 Mo, and corners with 6 Sr. Through its 6 O, Mo shares edges with 3 V, and corners with 6 Sr.", "The magnetic order is undecided, since the lowest states are too close to rank with confidence.", "Occupations of the d shells' natural orbitals, out of 1 for each spin, with U = 2.7 eV on Mo and 1 eV on V: V, majority 0.97, 0.36, 0.30, 0.24, 0.23 and minority 0.31, 0.28, 0.19 × 2, 0.12; Mo, majority 0.42, 0.41, 0.40, 0.38, 0.35 and minority 0.42, 0.41, 0.38, 0.36, 0.34.", "The electrons with a U may settle in several states, and this is the lowest that a search found in this cell.", "The band gap is indirect, from a point near k = (−0.32, 0.32, 0.36) to a point near k = (0.25, 0.34, 0.09). Both edges of the gap belong to the majority spin. The least direct gap within one spin lies at the zone-boundary point k = (−0.5, 0.5, 0.5). Here k is in the reciprocal axes of the conventional cell."]}, "run_times": {"relaxation_and_ground_state": ["The learned potential PET-OMat, first guess at the structure, which DFT may not use (9 atoms): 12 s on 4 vCPUs (AMD EPYC).", "r²SCAN+U single point, 13 runs (9 atoms): from 11 s (90 k-points, light settings) to 26 s (120 k-points, spin-polarised, light settings) on 4 vCPUs (AMD EPYC), summing to 4.4 min.", "r²SCAN+U single point, 12 runs (spin-polarised): from 10 s (18 atoms, 45 k-points, light settings) to 73 s (36 atoms, 96 k-points) on 16 vCPUs (AMD EPYC), summing to 4.8 min.", "r²SCAN+U search for the lowest filling of the orbitals, 2 runs (9 atoms, 3×3×3 k-mesh, spin-polarised, light settings): 13 to 27 s each on 4 vCPUs (AMD EPYC).", "r²SCAN+U relaxation (9 atoms, 90 k-points, spin-polarised, 11 steps): 29 s on 16 vCPUs (AMD EPYC).", "r²SCAN+U single point with band energies, 2 runs (9 atoms, 384 k-points, spin-polarised): 24 s (bands at 67 k-points) and 34 s (bands at 260 k-points) on 16 vCPUs (AMD EPYC).", "Together these used 2.0 vCPU-hours."]}}